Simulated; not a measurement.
{"formula": "Cu2ZnSi", "space_group": "R-3m", "property": "relaxed structure and formation energy", "method": {"name": "r²SCAN", "program": "dft", "known_error": "On alloys and other crystals with few anions or none in our tests, it missed measured formation enthalpies by 0.05 eV per atom and volumes by 1.5% on average. Its competing phases and elements may have used any of our builds. Put on one zero, their energies agreed within 0.13 meV per atom in nine of ten, but about one magnetic run in fifty ended in another state."}, "notes": ["A learned potential took the relaxation's first steps, and DFT finished it. No distortion of lower symmetry was looked for, except any that an order of spins or orbitals brings, so the crystal may be unstable against one.", "The hull is built from a list of measured and predicted phases of these elements, in the same method. Most of those were relaxed by a learned potential and then loosely by DFT, which in a few left the potential's cell as it was.", "In our tests the cohesive energies of 22 transition metals missed by 0.4 eV per atom on average, and a compound carries its elements' errors in proportion.", "The states at the Fermi level are averaged over about 0.1 eV.", "The formation energy is relative to fcc Cu, hcp Zn and diamond Si.", "Our list of phases has no other structure of this formula, so none was compared."], "structure": {"cell": {"a": 2.664, "c": 24.227}, "sites": [["Cu", "6c", 0, 0, 0.247], ["Zn", "3a", 0, 0, 0], ["Si", "3b", 0, 0, 0.5]], "relaxed_in": "r²SCAN", "before_relaxation": {"source": "a calculated one from the Alexandria database", "space_group": "R-3m", "cell": {"a": 2.693, "c": 24.694}, "sites": [["Cu", "6c", 0, 0, 0.2465], ["Zn", "3a", 0, 0, 0], ["Si", "3b", 0, 0, 0.5]]}}, "values": {"formation_energy_eV_per_atom": 0.038, "energy_above_hull_meV_per_atom": 124, "cohesive_energy_eV_per_atom": 3.44, "band_gap_eV": 0.0, "states_at_fermi_level_per_eV_per_atom": 0.24, "unenhanced_sommerfeld_coefficient_mJ_per_K2_per_mol_of_atoms": 0.58, "density_g_per_cm3": 7.38, "volume_Å3_per_atom": 12.41, "magnetic_order": "none", "dimensions_of_bonding": 3, "is_polar": false, "nearest_neighbours_Å": {"Cu–Si": 2.48, "Cu–Zn": 2.6}, "neighbours": {"Cu": "3 Si at 2.48 Å, 3 Zn at 2.60 Å and 6 Cu at 2.66 Å [cuboctahedron]", "Zn": "6 Cu at 2.60 Å and 6 Zn at 2.66 Å [cuboctahedron]", "Si": "6 Cu at 2.48 Å and 6 Si at 2.66 Å [cuboctahedron]"}, "lowest_mixture_of_other_formulas": [{"formula": "Cu4Si", "space_group": "P2_13", "share_of_atoms": 0.43, "formation_energy_eV_per_atom": -0.081, "structure_is_from": "our own calculations"}, {"formula": "Cu5Zn8", "space_group": "I-43m", "share_of_atoms": 0.406, "formation_energy_eV_per_atom": -0.126, "structure_is_from": "the Materials Project"}, {"formula": "Si", "share_of_atoms": 0.164}], "energy_above_that_mixture_meV_per_atom": 124}, "notes_on_the_results": {"notes": ["No lower state came from starting with parallel spins.", "Its electrons could fill whole bands, but these overlap the next by at least 1.10 eV."]}, "run_times": {"relaxation_and_ground_state": ["The learned potential PET-MAD, first guess at the structure, which DFT may not use (4 atoms): 13 s on 4 vCPUs (AMD EPYC).", "r²SCAN single point, 4 runs (4 atoms): from 6 s (784 k-points, light settings) to 9 s (784 k-points, spin-polarised, light settings) on 4 vCPUs (AMD EPYC), summing to 32 s.", "r²SCAN relaxation (4 atoms, 784 k-points, 5 steps): 11 s on 4 vCPUs (AMD EPYC).", "r²SCAN relaxation (4 atoms, 5,292 k-points, 6 steps): 15 s on 16 vCPUs (AMD EPYC).", "r²SCAN single point with band energies (4 atoms, 1,024 k-points, bands at 438 k-points): 11 s on 4 vCPUs (AMD EPYC).", "Together these used 8.5 vCPU-minutes."]}}